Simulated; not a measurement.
{"material": "amorphous Hf₈₅Ba₁₅ oxide", "nominal_atomic_percent": {"Ba": 5.26, "Hf": 29.82, "O": 64.91}, "how_its_cells_were_made": "The learned potential PET-MAD-S 1.6 cooled 6 melts of about 101 atoms (starting temperature 4400 to 4500 K) at 97 to 99 K/ps, with its pressure corrected to DFT's, to 45% of their starting temperature, and then to 300 K in a few ps. VASP, in r²SCAN+rVV10 without spin, then relaxed each glass's atoms and volume at 0 K. Springs kept the hot anions from pairing. So fast a quench leaves more disorder than a real glass has, and the composition may really crystallise or unmix.", "cell": "Number 2 of 6. One cell's values scatter about the glass's.", "atoms_in_the_cell": {"Ba": 5, "Hf": 30, "O": 65}, "structure": {"method": "A learned potential's quench, last relaxed in r²SCAN+rVV10 by our DFT code.", "cubic_cell_side_angstrom": 11.091, "positions_angstrom": {"Ba": [[7.84, 4.54, 6.3], [0.53, 3.62, 3.06], [6.39, 6.39, 11.02], [0.98, 10.01, 7.68], [4.67, 11.05, 8.77]], "Hf": [[9.09, 8.49, 6.07], [2.86, 1.42, 5.48], [4.8, 3.28, 3.26], [3.59, 9.43, 4.82], [4.77, 2.73, 0.15], [10.99, 8.96, 3.63], [10.04, 1.13, 4.93], [8.97, 6.46, 3.29], [6.12, 7.95, 6.86], [3.36, 7.29, 8.14], [1.64, 5.22, 11.01], [0.29, 6.26, 6.19], [9.94, 0.35, 1.78], [2.91, 0.41, 1.84], [6.29, 0.45, 3.78], [3.37, 4.08, 8.63], [7.98, 3.5, 2.49], [6.44, 10.56, 0.77], [3.52, 8.32, 0.16], [0.04, 2.92, 7.66], [10.89, 7.88, 0.5], [5.65, 6.46, 3.49], [2.59, 6.79, 2.85], [9.35, 6.69, 8.84], [1.41, 2.03, 10.56], [9.47, 9.81, 9.74], [8.03, 0.44, 6.95], [9.53, 4.25, 10.8], [2.83, 4.61, 5.52], [8.17, 1.48, 9.9]], "O": [[7.28, 9.63, 6.87], [3.72, 2.3, 1.9], [2.89, 3.54, 10.74], [6.49, 2.15, 2.69], [3.2, 2.88, 6.93], [0.78, 1.57, 5.79], [9.78, 0.5, 10.91], [10.37, 9.47, 1.66], [6.52, 4.51, 3.71], [1.87, 8.6, 3.58], [10.74, 7.07, 2.54], [9.45, 2.3, 6.54], [5.05, 3.43, 9.36], [9.32, 0.27, 8.45], [1.46, 7.15, 7.51], [3.11, 8.88, 9.34], [1.75, 7.26, 0.7], [2.8, 0.1, 3.86], [7.23, 7.04, 2.46], [3.18, 10.81, 6.46], [0.04, 8.38, 5.62], [1.64, 6.0, 4.6], [6.14, 1.24, 10.9], [9.03, 7.94, 10.57], [3.16, 5.97, 9.76], [0.24, 9.27, 10.27], [8.34, 2.77, 0.48], [9.62, 2.9, 9.23], [8.83, 5.13, 1.46], [8.99, 8.53, 4.04], [1.31, 3.93, 9.0], [9.85, 8.6, 8.06], [9.14, 4.48, 3.88], [2.06, 5.08, 1.85], [5.46, 9.97, 4.7], [3.2, 1.03, 10.77], [5.02, 11.0, 2.13], [9.7, 10.55, 5.98], [10.84, 6.03, 10.47], [4.12, 7.67, 4.02], [5.42, 7.25, 8.54], [9.49, 1.99, 3.02], [4.04, 5.16, 3.89], [0.93, 1.4, 8.73], [7.6, 10.46, 10.17], [0.93, 4.25, 6.21], [10.94, 10.97, 3.6], [2.78, 3.06, 4.24], [4.27, 6.97, 1.61], [9.5, 6.48, 5.37], [8.23, 5.29, 9.64], [5.55, 4.14, 1.29], [5.39, 9.04, 0.02], [0.97, 1.11, 1.32], [7.96, 7.1, 7.4], [2.73, 9.69, 1.18], [4.1, 8.39, 6.58], [4.94, 1.74, 4.69], [6.96, 1.48, 8.22], [10.25, 5.33, 7.67], [7.84, 0.94, 4.98], [6.46, 6.82, 5.27], [3.75, 5.43, 7.13], [7.88, 10.88, 2.14], [0.29, 3.61, 0.36]]}}, "density": {"method": "The volume that VASP's r²SCAN+rVV10 gave after the learned potential's quench.", "known_error": "It was 4% from the measured density (root mean square) in 45 oxide glasses and dense films.", "g_per_cm3": 8.62}, "thermal_conductivity": {"method": "Calculated by the harmonic theory of Allen and Feldman, in r²SCAN+rVV10 without spin, by our plane-wave PAW DFT code. That relaxed the cell's atoms again at its volume, to 0.003 eV/Å, and found its force constants by perturbation theory, at 500 eV and Γ. They were interpolated to 4×4×4 wavevectors, with the long-ranged forces of the Born charges. A mode's diffusivity sums its couplings to the others by the heat flux, and we gave that sum's delta function a Gaussian's standard deviation of 1.1 meV, which is four spacings of the lower half of the modes. The modes have Bose–Einstein statistics, and the structure is frozen at every temperature. Anharmonicity, the long free paths of sound waves, any electrons' heat and a film's interfaces are left out.", "known_error": "It usually reads low, and it failed its check on films. For about 55 bulk oxide glasses at room temperature, it gave a median 0.8 of the measured value, and 0.65 to 1.1 for eight in ten. About a quarter of those were measured as diffusivities, which we multiplied by our own heat capacities. For 19 oxide and nitride films the median was 0.8 too, but that range was 0.5 to 1.6, and it predicted the changes between one laboratory's films no better than assuming none. In–Zn and In–Ga–Zn oxides read 0.45 to 0.75, and no oxide of Hf or Zr could be checked. Other temperatures are nearly unchecked, and the cold values can be much lower still, as Si₃N₄'s was at 100 K.", "at_300_k_w_per_m_k": 0.705, "along_x_y_and_z_at_300_k_w_per_m_k": [0.668, 0.703, 0.745], "by_temperature_w_per_m_k": {"100 K": 0.364, "150 K": 0.49, "200 K": 0.586, "250 K": 0.656, "300 K": 0.705, "400 K": 0.767, "500 K": 0.801, "600 K": 0.821}}, "dielectric_response": {"method": "Perturbation theory in r²SCAN+rVV10 by our DFT code, on a shifted 2×2×2 mesh, with the ions' part from the harmonic modes at Γ. One soft mode can dominate that part in a cell.", "known_error": "These weren't themselves checked against measurements. In 356 oxide cells both constants were a median 2% above those of a method in VASP, whose static constant erred by about 25% against measured oxides. That one was 1.6 to 1.8 times too high for five of nine films with much La or Zr, and only 0.4 to 0.6 of the four highest measured constants, those of Nb₂O₅, SrTa₂O₆, LaLuO₃ and a bismuth borate.", "electronic_dielectric_constant": 4.1, "static_dielectric_constant": 19.1, "mean_born_charges_e": {"Ba": 2.83, "Hf": 4.85, "O": -2.46}}, "run_times": ["r²SCAN+rVV10 relaxation, perturbation theory with a field and Allen–Feldman sums in our DFT code (100 atoms): 1,002 s on 16 vCPUs (AMD EPYC)."]}